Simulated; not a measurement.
{"formula": "ZnAuF5", "space_group": "P-1", "property": "relaxed structure and formation energy", "method": {"name": "r²SCAN", "program": "our DFT code", "known_error": "On oxides and halides in our tests, it missed measured formation enthalpies by 0.07 eV per atom and volumes by 1% on average. Its competing phases and elements may have used one too. Put on one zero, their energies agreed within 0.13 meV per atom in nine of ten, but about one magnetic run in fifty ended in another state."}, "notes": ["A learned potential took the relaxation's first steps, and DFT finished it. No distortion of lower symmetry was looked for, except any that an order of spins or orbitals brings, so the crystal may be unstable against one.", "The values with spin–orbit coupling rest on a further run, with no atom moved. All the others leave it out. In our tests on six compounds, our DFT code and VASP differed by 0.01 eV per atom on average in the coupling's effect on the formation energy.", "The hull is built from a list of measured and predicted phases of these elements, in the same method. Most of those were relaxed by a learned potential and then loosely by DFT, which in a few left the potential's cell as it was.", "In our tests the cohesive energies of 22 transition metals missed by 0.4 eV per atom on average, and a compound carries its elements' errors in proportion.", "A label such as F1 counts that element's sites, in the structure's order.", "The formation energy is relative to hcp Zn, fcc Au and F₂ molecules.", "Our list of phases has no other structure of this formula, so none was compared.", "In our tests on compounds of Rh, Ir, Pd, Pt or Au with oxygen or a halogen, the gap in r²SCAN was typically 30 to 50% narrower than HSE06's, which may itself be too wide."], "structure": {"cell": {"a": 3.826, "b": 4.987, "c": 5.479, "alpha": 91.11, "beta": 98.07, "gamma": 109.31}, "sites": [["Zn", "1a", 0, 0, 0], ["Au", "1g", 0, 0.5, 0.5], ["F", "1d", 0.5, 0, 0], ["F", "2i", 0.1414, 0.3699, 0.8165], ["F", "2i", 0.1875, 0.2345, 0.3429]], "relaxed_in": "r²SCAN", "before_relaxation": {"source": "a calculated one, made by putting other elements into a structure from the Materials Project or the Crystallography Open Database and relaxing it with the learned potential PET-OMat", "space_group": "P-1", "cell": {"a": 3.895, "b": 5.114, "c": 5.623, "alpha": 91.21, "beta": 97.34, "gamma": 108.51}, "sites": [["Zn", "1a", 0, 0, 0], ["Au", "1g", 0, 0.5, 0.5], ["F", "1d", 0.5, 0, 0], ["F", "2i", 0.1305, 0.3611, 0.8085], ["F", "2i", 0.1811, 0.2376, 0.337]]}}, "values": {"formation_energy_eV_per_atom": -1.788, "energy_above_hull_meV_per_atom": 11, "cohesive_energy_eV_per_atom": 3.11, "band_gap_eV": 2.14, "gap_is_direct": false, "least_direct_gap_eV": 2.38, "density_g_per_cm3": 6.09, "volume_Å3_per_atom": 13.92, "magnetic_order": "none", "formation_energy_with_spin_orbit_eV_per_atom": -1.804, "band_gap_with_spin_orbit_eV": 2.17, "least_direct_gap_with_spin_orbit_eV": 2.45, "dimensions_of_bonding": 3, "is_polar": false, "nearest_neighbours_Å": {"Zn–F": 1.91, "Au–F": 1.93}, "neighbours": {"Zn": "6 F (2 at 1.91, 2 at 2.07 and 2 at 2.10 Å) [ZnF₆ octahedron]", "Au": "4 F (2 at 1.93 and 2 at 1.94 Å) [AuF₄ square]", "F1": "2 Zn at 1.91 Å (180° apart)", "F2": "1 Au at 1.93 Å and 1 Zn at 2.07 Å (Au–F–Zn 139°)", "F3": "1 Au at 1.94 Å and 1 Zn at 2.10 Å (Au–F–Zn 131°)"}, "shortest_distances_of_other_pairs_Å": {"Zn–Au": 3.67, "Zn–Zn": 3.83, "Au–Au": 3.83}, "lowest_mixture_of_other_formulas": [{"formula": "ZnAu2F8", "space_group": "P2_1/c", "share_of_atoms": 0.786, "formation_energy_eV_per_atom": -1.582, "structure_is_from": "the Materials Project"}, {"formula": "ZnF2", "space_group": "P4_2/mnm", "share_of_atoms": 0.214, "formation_energy_eV_per_atom": -2.591, "structure_is_from": "the Materials Project"}], "energy_above_that_mixture_meV_per_atom": 11}, "notes_on_the_results": {"notes": ["Through its 6 F, Zn shares corners with 2 Zn (Zn–F–Zn 180°) and 4 Au. Through its 4 F, Au shares corners with 4 Zn.", "No moments survive from a start with parallel spins.", "The band gap is indirect, from the zone-boundary point k = (0.5, 0, 0) to the zone-boundary point k = (0, 0.5, −0.5). The least direct gap lies at the zone-boundary point k = (0.5, 0, −0.5). Here k is in the reciprocal axes of the conventional cell."]}, "run_times": {"relaxation_and_ground_state": ["Our DFT code, r²SCAN single point, 3 runs (7 atoms): from 7 s (60 k-points) to 18 s (420 k-points) on 4 vCPUs (AMD EPYC), summing to 37 s.", "Our DFT code, r²SCAN relaxation (7 atoms, 90 k-points, 6 steps): 13 s on 4 vCPUs (AMD EPYC).", "Our DFT code, r²SCAN single point with band energies, 2 runs (7 atoms, 90 k-points): 8 s (bands at 21 k-points) and 17 s (bands at 294 k-points) on 4 vCPUs (AMD EPYC).", "Our DFT code, r²SCAN+SOC single point with band energies (7 atoms, 60 k-points, bands at 13 k-points): 6 s on 16 vCPUs (AMD EPYC).", "Together these used 6.6 vCPU-minutes."]}}